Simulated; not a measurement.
{"formula": "CrTa2O6", "space_group": "P4_2/mnm", "property": "surface energy and band edges", "of": {"face": "(1 0 0)", "termination": "3 O, with CrTa2 at 0.95 Å beneath it as cut"}, "method": {"name": "r²SCAN on a slab, with HSE06 for the band edges that are marked so", "program": "dft", "known_error": "Magnets with a gap are untested, and on ten faces of other crystals ionisation energies were on average 0.8 eV too low in r²SCAN and 0.4 eV off in HSE06, and up to 1.7 and 1.1 too low."}, "notes": ["The slab was started in the crystal's magnetic order, and no other was tried at the face.", "The moments are sizes, for each element's outermost atoms, however deep those lie. Each is within a sphere whose radius is about 0.4 of its atom's shortest bond, so a change in that bond at the face changes the value by that alone.", "The cut breaks 9.4 Ta–O (2.00 Å) and 4.7 Cr–O (1.97 Å) bonds per nm², for the two new faces together.", "The slab's atoms weren't shaken in DFT, so any distortion that orders the orbitals at the face may have been missed. In our tests with a U on six faces whose ions have a choice of orbitals, shaking lowered two surface energies, by 12 and 23%.", "The slab is bare and stoichiometric. A learned potential (PET-OMat) chose its cut and starting positions, from which r²SCAN relaxed it, with its middle held. A reconstruction may have been missed.", "The values leave out spin–orbit coupling.", "The remaining notes are on the crystal's structure and ground state.", "r²SCAN can choose the wrong magnetic order, or give one to a crystal that really has none.", "r²SCAN puts the magnetic metals Cr, Fe and Co too low in energy beside many of their compounds, so this crystal's energy above the hull may be too high."], "caution": "Some of these results are doubtful; see the notes after them.", "structure": {"cell": {"a": 4.711, "c": 9.044}, "sites": [["Cr", "2a", 0, 0, 0], ["Ta", "4e", 0, 0, 0.3376], ["O", "4f", 0.2963, 0.2963, 0], ["O", "8j", 0.3003, 0.3003, 0.3331]], "relaxed_in": "r²SCAN", "starting_structure": "a calculated one from the Materials Project", "slab": {"atoms": 108, "thickness_A": 28.3, "surface_cell": {"a": 4.71, "b": 9.04, "gamma": 90.0}}}, "values": {"surface_energy_J_per_m2": 1.16, "ionisation_energy_eV": 4.99, "electron_affinity_eV": 4.72, "ionisation_energy_hse06_eV": 5.64, "electron_affinity_hse06_eV": 4.66, "gap_at_face_eV": 0.26, "tensile_surface_stress_averaged_over_directions_N_per_m": 0.0, "outer_atoms_move_out_from_slab_middle_A": {"O": 0.06}, "moment_within_spheres_of_topmost_atoms_μB": {"Cr": 2.83}, "their_moment_within_spheres_in_the_crystal_μB": {"Cr": 2.47}}, "ground_state": {"method": "r²SCAN", "program": "dft", "energy_above_hull_meV_per_atom": 16, "magnetic_order": "antiferromagnetic"}, "notes_on_the_results": {"notes": ["The surface stress isn't converged with thickness: a thinner slab gives -0.3 N/m.", "In r²SCAN+U (U = 1 eV on Cr) the crystal is a metal. Here it's relaxed and cut without the U, which our slabs keep only for closed shells, or for magnets with a clear gap. The slab's d or f electrons may still have settled in other orbitals than the crystal's, which isn't checked directly.", "The remaining notes are on the crystal's structure and ground state.", "Against the structure on which the magnetic orders were first compared, the lowest one's relaxation strains the crystal by up to 1.3%.", "Without a U, the gap in r²SCAN of a compound with moments on an open d shell can be several times too narrow."]}, "run_times": {"this_property": ["The learned potential PET-OMat, first guess at the structure, which DFT may not use (36 atoms): 14 s on 4 vCPUs (AMD EPYC).", "The learned potential PET-OMat, screening and relaxations of candidate slabs, 4 runs: from 71 s (at most 96 atoms, 1 face) to 9.9 min (at most 200 atoms, 8 faces) on 16 vCPUs (Intel Xeon), summing to 15 min.", "r²SCAN relaxation in a fixed cell, 7 runs (spin-polarised, cell with vacuum): from 2.9 min (72 atoms, 15 k-points, 11 steps) to 17 min (108 atoms, 32 k-points, 10 steps) on 16 vCPUs (AMD EPYC), summing to 56 min.", "r²SCAN single point, 10 runs (spin-polarised): from 33 s (36 atoms, 96 k-points) to 9.8 min (216 atoms, 12 k-points, cell with vacuum) on 16 vCPUs (AMD EPYC), summing to 33 min.", "r²SCAN single point (108 atoms, 72 k-points, spin-polarised, cell with vacuum): 8.2 min on 32 vCPUs (AMD EPYC).", "r²SCAN single point with band energies, 4 runs (spin-polarised): from 15 s (36 atoms, 45 k-points, bands at 1 k-point) to 19 min (216 atoms, 12 k-points, bands at 12 k-points, cell with vacuum) on 16 vCPUs (AMD EPYC), summing to 23 min.", "r²SCAN single point with band energies (108 atoms, 72 k-points, bands at 22 k-points, spin-polarised, cell with vacuum): 8.9 min on 32 vCPUs (AMD EPYC).", "HSE06 single point with band energies (36 atoms, 45 k-points, bands at 11 k-points, spin-polarised): 1.9 min on 32 vCPUs (AMD EPYC).", "PBEsol+U single point (36 atoms, 12 k-points, spin-polarised): 18 s on 4 vCPUs (AMD EPYC).", "HSE06 single point, 3 runs (spin-polarised): from 71 s (36 atoms, 45 k-points) to 15 min (72 atoms, 15 k-points, cell with vacuum) on 16 vCPUs (AMD EPYC), summing to 23 min.", "Together these used 50 vCPU-hours.", "These runs were for 3 cuts of its faces together."]}}